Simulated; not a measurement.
{"formula": "BaPdO2", "space_group": "Cmcm", "property": "orbital make-up of the electronic states", "method": {"name": "r²SCAN, with Löwdin's projections of the states", "program": "our DFT code", "known_error": "In our tests on 61 crystals, our DFT code and VASP agreed within 0.05 eV on a centre and 1 point on a share nine times in ten, but another choice of orbitals often changes a share by 10 to 60% of itself, and typically moves a centre by 0.1 eV, or by 0.3 for an early metal's d and 0.7 for a metal's p."}, "notes": ["Our DFT code projects the states on free atoms' orbitals, made orthogonal by Löwdin's method, and our own script averages over energy, so counts and shares are approximate.", "A shell's centre is the mean energy of the middle 80% of its filled states, over all its element's atoms, and its marks are the means around their 10% and 90% points. Its count includes its share of the bonds, so a formally empty shell has one too.", "What a shell has below the lowest energy that is counted, as in the 2s bands of N, O and F, is left out, so its count can be short.", "Energies are from the valence-band top, and states are counted down to −12 eV, or −17 for Ba 5p. A shell may have gaps between its marks, so its centre is a mean and needn't be a level. Weight in a distant band can pull a mark far out, and the centre too.", "The shares of the highest filled and the lowest empty state are means over any states that are degenerate with them. Those within 0.3 eV can differ, since a flatter band nearby can outweigh that state.", "The rest of the states lies in shells that aren't named, such as most elements' outer s, or in no orbital, as between the atoms. Most metals' empty p shells aren't projected on, so their neighbours' counts and shares take in part of that weight.", "The empty d shell of Ba is projected on for the shares, and not for the counts.", "The d shell of Ba is wide enough to take in part of the neighbours' states, so its weight in the filled states can be too high.", "These states are calculated without spin–orbit coupling, which would split Ba 5p."], "caution": "The crystal's structure or ground state is in some doubt; see the notes after the results.", "structure": {"cell": {"a": 5.855, "b": 9.1, "c": 5.294}, "sites": [["Ba", "4c", 0, 0.3467, 0.25], ["Pd", "4a", 0, 0, 0], ["O", "8g", 0.2305, 0.0857, 0.25]], "relaxed_in": "r²SCAN", "starting_structure": "a calculated one from the Alexandria database"}, "values": {"filled_shells": {"Ba 5p": {"electrons_per_atom": 5.9, "centre_eV": -12.73, "lower_mark_eV": -13.1, "upper_mark_eV": -11.8}, "Pd 4d": {"electrons_per_atom": 8.6, "centre_eV": -3.31, "lower_mark_eV": -5.9, "upper_mark_eV": -1.2}, "O 2p": {"electrons_per_atom": 5.0, "centre_eV": -3.81, "lower_mark_eV": -5.9, "upper_mark_eV": -1.5}}, "shares_within_0.3_eV_of_the_valence_band_top_percent": {"Pd 4d": 74, "O 2p": 19, "Ba 5d": 4, "the rest": 3}, "shares_within_0.3_eV_of_the_conduction_band_bottom_percent": {"Pd 4d": 46, "O 2p": 37, "Ba 5d": 8, "the rest": 9}, "shares_of_the_highest_filled_state_percent": {"Pd 4d": 72, "O 2p": 22, "the rest": 5}, "shares_of_the_lowest_empty_state_percent": {"Pd 4d": 47, "O 2p": 33, "Ba 5d": 9, "the rest": 11}}, "ground_state": {"method": "r²SCAN", "program": "our DFT code", "energy_above_hull_meV_per_atom": 31, "magnetic_order": "none"}, "notes_on_the_results": {"notes": ["The highest energy at which Ba 5p holds most of the states is −12.05 eV, and the next band begins 5.05 eV above that.", "The remaining notes are on the crystal's structure and ground state.", "The crystal lies 31 meV per atom above another structure of this formula, one from our own calculations in space group Pnma.", "In our tests on compounds of Rh, Ir, Pd, Pt or Au with oxygen or a halogen, so narrow a gap in r²SCAN was typically 45 to 65% narrower than HSE06's, which may itself be too wide."]}, "run_times": {"this_property": ["Our DFT code, r²SCAN single point with density of states, 2 runs (8 atoms, 5×5×5 k-mesh, 11×11×11 k-mesh for the density of states): 10 to 11 s each on 16 vCPUs (AMD EPYC).", "Of these, the runs added for the analysis of the shells (methods run: r²SCAN) used 2.7 vCPU-minutes.", "Of these, the runs added for the analysis of the band edges (methods run: r²SCAN) used 2.9 vCPU-minutes.", "A calculation may also rest on runs that weren't added for it."]}}